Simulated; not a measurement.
{"formula": "Cu2SbTe2", "space_group": "P6_3/mmc", "property": "Bader charges", "method": {"name": "r²SCAN+rVV10, with Bader's analysis of the density", "program": "our DFT code", "known_error": "In our tests on over 100 crystals, our DFT code's and VASP's mean charges of an element differed by 0.01 e in the median, and by about 0.3 e at most, in perchlorates, where our DFT code's match a calculation with all the electrons."}, "notes": ["A Bader charge is not an oxidation state: in a salt it's usually smaller, and in an alloy it also counts how the atoms share the space.", "Our own script averages the atoms' charges, and gives any maximum of the density on a bond between two like atoms of a non-metal or metalloid to those atoms.", "Electrons between the atoms, as in an electride, count as an atom's unless the density has a maximum there.", "The values leave out spin–orbit coupling."], "structure": {"cell": {"a": 4.099, "c": 15.524}, "sites": [["Cu", "4e", 0, 0, 0.1631], ["Sb", "2c", "1/3", "2/3", 0.25], ["Te", "4f", "1/3", "2/3", 0.5891]], "relaxed_in": "r²SCAN+rVV10", "starting_structure": "a calculated one from the Alexandria database"}, "values": {"mean_charges_e": {"Cu": 0.06, "Sb": 0.35, "Te": -0.24}, "mean_basin_volumes_Å3": {"Cu": 13.6, "Sb": 22.7, "Te": 31.5}}, "ground_state": {"method": "r²SCAN+rVV10", "program": "our DFT code", "energy_above_hull_meV_per_atom": 34, "magnetic_order": "none"}, "run_times": {"this_property": ["Our DFT code, r²SCAN+rVV10 single point with Bader charges (10 atoms, 576 k-points): 43 s on 4 vCPUs (AMD EPYC)."]}}